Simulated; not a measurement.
{"formula": "Y4CO", "space_group": "P2/m", "property": "relaxed structure and formation energy", "method": {"name": "r²SCAN+rVV10", "program": "dft", "known_error": "On layered crystals in our tests, it missed measured formation enthalpies by 0.08 eV per atom and volumes by 1.9% on average. Its competing phases and elements may have used any of our builds. Put on one zero, their energies agreed within 0.13 meV per atom in nine of ten, but about one magnetic run in fifty ended in another state."}, "notes": ["A learned potential took the relaxation's first steps, and DFT finished it. No distortion of lower symmetry was looked for, except any that an order of spins or orbitals brings, so the crystal may be unstable against one.", "The hull is built from a list of measured and predicted phases of these elements, in the same method. Most of those were relaxed by a learned potential and then loosely by DFT, which in a few left the potential's cell as it was.", "In our tests the cohesive energies of 22 transition metals missed by 0.4 eV per atom on average, and a compound carries its elements' errors in proportion.", "The states at the Fermi level are averaged over about 0.1 eV.", "A label such as Y1 counts that element's sites, in the structure's order.", "Our list of phases has no other structure of this formula, so none was compared."], "caution": "Some of these results are doubtful; see the notes after them.", "values": {"formation_energy_eV_per_atom": -1.266, "energy_above_hull_meV_per_atom": 70, "cohesive_energy_eV_per_atom": 5.92, "band_gap_eV": 0.0, "states_at_fermi_level_per_eV_per_atom": 0.66, "unenhanced_sommerfeld_coefficient_mJ_per_K2_per_mol_of_atoms": 1.55, "density_g_per_cm3": 4.96, "volume_Å3_per_atom": 21.42, "magnetic_order": "antiferromagnetic", "kind_of_order_is_decided_in_this_method": true, "net_moment_μB_per_formula_unit": 0.0, "dimensions_of_bonding": 2, "is_polar": false, "nearest_neighbours_Å": {"Y–C": 2.44, "Y–O": 2.45}, "neighbours": {"Y1": "1 C at 2.44 Å, 2 O at 2.46 Å and 9 Y at 3.40 to 3.56 Å", "Y2": "1 O at 2.45 Å, 2 C at 2.47 Å and 9 Y at 3.41 to 3.56 Å", "C": "6 Y (2 at 2.44 and 4 at 2.47 Å) [CY₆ octahedron]", "O": "6 Y (2 at 2.45 and 4 at 2.46 Å) [OY₆ octahedron]"}, "lowest_mixture_of_other_formulas": [{"formula": "Y2CO", "space_group": "C2/c", "share_of_atoms": 0.667, "formation_energy_eV_per_atom": -2.003, "structure_is_from": "Alexandria"}, {"formula": "Y", "share_of_atoms": 0.333}], "energy_above_that_mixture_meV_per_atom": 70}, "structure": {"cell": {"a": 5.911, "b": 3.563, "c": 6.101, "beta": 90.13}, "sites": [["Y", "2m", 0.2293, 0, 0.6681], ["Y", "2n", 0.2314, 0.5, 0.1675], ["C", "1a", 0, 0, 0], ["O", "1f", 0, 0.5, 0.5]], "relaxed_in": "r²SCAN+rVV10", "before_relaxation": {"source": "a calculated one from the Alexandria database", "space_group": "P2/m", "cell": {"a": 5.983, "b": 3.572, "c": 6.125, "beta": 90.12}, "sites": [["Y", "2m", 0.2258, 0, 0.67], ["Y", "2n", 0.2312, 0.5, 0.164], ["C", "1a", 0, 0, 0], ["O", "1f", 0, 0.5, 0.5]]}}, "notes_on_the_results": {"notes": ["Through its 1 C and 2 O, Y1 shares edges with 3 Y, and corners with 9 Y (Y–C/O–Y 92 to 180°). Through its 2 C and 1 O, Y2 shares edges with 3 Y, and corners with 9 Y (Y–C/O–Y 92 to 180°).", "The strongest bonds, judged by their lengths, form layers, and the shortest contact between those is Y–Y at 3.78 Å.", "The formation energy is relative to hcp Y (ferromagnetic in r²SCAN+rVV10, unlike the real metal; the moments lower that metal by about 40 meV per Y atom), graphite and O₂ molecules.", "Only some starts reach its moments, and DFT often gives such a metal moments that the real one lacks, so this one's may not be real."]}, "run_times": {"relaxation_and_ground_state": ["The learned potential PET-MAD, first guess at the structure, which DFT may not use (6 atoms): 15 s on 4 vCPUs (AMD EPYC).", "r²SCAN+rVV10 single point, 2 runs (6 atoms): 10 s (72 k-points, spin-polarised) and 10 s (350 k-points, light settings) on 4 vCPUs (AMD EPYC).", "r²SCAN+rVV10 single point, 12 runs: from 7 s (6 atoms, 384 k-points, spin-polarised, light settings) to 26 s (6 atoms, 672 k-points, spin-polarised) on 16 vCPUs (AMD EPYC), summing to 2.1 min.", "r²SCAN+rVV10 relaxation, 3 runs (6 atoms, 5 steps): from 9 s (288 k-points) to 15 s (288 k-points, spin-polarised) on 16 vCPUs (AMD EPYC), summing to 37 s.", "r²SCAN+rVV10 single point with band energies (6 atoms, 672 k-points, bands at 454 k-points, spin-polarised): 31 s on 16 vCPUs (Intel Xeon).", "Together these used 54 vCPU-minutes."]}}